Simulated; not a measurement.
{"material": "amorphous SiO₂/largely crystalline HfO₂ with an oxide layer of 50% Bi and 50% La", "family": "dipole layers between amorphous silica and largely crystalline hafnia", "design": {"dopant": "La", "codopant": "Bi", "share": 50}, "added_cations_1e14_per_cm2": {"Bi": 3.63, "La": 3.63}, "method": "Learned potentials made this structure. NEP89 quenched the two films, and PET-MAD relaxed them, and then, with every mass set to 25 u, melted the middle of the stack at 5000 K, held it at 3200 K for 4.5 ps, cooled it to 1400 K in 9 ps and then to 100 K, and relaxed it. r²SCAN at 500 eV (PAW, Γ point, dipole correction) then relaxed it for up to 12 steps, towards 0.12 eV/Å. Atoms tagged 0 stayed where the potentials put them, and those tagged 2 moved as one body. The undoped stacks' and crystalline oxides' values were calculated beforehand in the DFT code, with the same PAW files. A threshold shift is the vacuum step of a blank, which is the same stack with a layer of HfO₂, less this stack's.", "check_against_measurements": "This method missed its check: for six elements, differences between mean shifts were 0.32 V off, where 0.25 was allowed and predicting no change gives 0.44. That supports a large change's direction, and not its size. The other quantities are unchecked. No measured shift was compared for Bi.", "limits": "There is no silicon channel, gate metal or fixed charge, and the layer was put at the interface by hand. The potentials have no explicit long-range electrostatics. PET-MAD's energies favour large dipoles more than r²SCAN's do, so it probably exaggerates differences between layers. The slab's free faces can set its gap. The melt's height is fixed by an assumed volume for each oxide, which the added thickness mostly repeats.", "note": "This is one small glass. Its step scatters from glass to glass by 0.6 to 1.2 V, depending on the layer, so only the mean of many is a prediction. A state's shares are as the DFT code divides it among the atoms, and another division would give other shares.", "zero_of_the_shifts": "The blank only adds HfO₂ to HfO₂, which should shift nothing, yet its vacuum step lies 0.26 ± 0.05 V from that of the stack with no layer, for an unknown cause. So the zero of these shifts is unsure by about that much, and those from the blank were mostly more negative than the measured ones.", "threshold_shift_of_all_cells_V": {"mean": -0.727, "standard_error": 0.077, "cells": 128, "mean_from_the_stack_with_no_layer": -0.463}, "r2SCAN": {"vacuum_step_hafnia_less_silica_eV": -1.87, "slab_gap_eV": 3.759, "highest_filled_state_shares": {"O": 0.77, "Si": 0.02, "Hf": 0.02, "La": 0.02, "Bi": 0.17}, "lowest_empty_state_shares": {"O": 0.41, "Si": 0.0, "Hf": 0.47, "La": 0.02, "Bi": 0.09}, "threshold_shift_V": 0.872, "largest_force_left_eV_per_angstrom": 0.141, "dopants": {"Bi": {"effective_coordination_number": 3.7, "oxygen_bond_angstrom": 2.209, "share_of_its_oxygens_on_Si": 0.4, "share_of_its_oxygens_on_Hf": 0.47}, "La": {"effective_coordination_number": 5.53, "oxygen_bond_angstrom": 2.421, "share_of_its_oxygens_on_Si": 0.32, "share_of_its_oxygens_on_Hf": 0.68}}, "Si_O_Si_bridges": 42, "oxygens_on_one_Si": 12, "O_O_bonds": 0}, "structure_from_the_learned_potentials": {"cell_angstrom": [10.5, 10.5, 30.0], "elements": "O O Si Si Si Si O Si O O O Si O O O O O O O O Si Si Si Si O O O O O O O Si O O O O O O Si O Si O O O Si Si Si Si O O Si Si Si O O O Si O O O O O O Si Si Si O O O O O O Hf O O O Hf O Hf O O Hf Hf O Hf O O O O Hf O Hf Hf O O O O O O O O O O O O O O O O Hf O O Hf Hf O Hf O O O O Hf Hf Hf O Hf Hf Hf Hf O O O O O O Hf O O O O Hf Hf O O Hf La O O O O O Bi O Bi O Bi Bi La La O O La O O O", "tags": "01000011111001110101001001000010001001101101101111101111101100010011000011211122222122212221112211222121211111121222211212121221121122211211212111111111111111111111", "positions_angstrom": [[1.488, 1.186, 7.143], [3.642, 1.344, 10.189], [5.208, 3.607, 6.487], [2.001, 6.512, 8.708], [0.108, 1.765, 7.837], [2.524, 10.424, 6.917], [3.808, 9.7, 15.121], [7.935, 1.204, 12.05], [3.461, 3.221, 11.914], [1.599, 1.272, 11.74], [9.589, 7.247, 15.799], [10.142, 4.735, 8.137], [2.964, 9.984, 8.436], [7.604, 8.77, 11.047], [5.294, 9.597, 10.053], [3.127, 4.744, 16.688], [0.076, 7.246, 5.343], [7.62, 2.886, 18.849], [6.92, 10.474, 6.355], [7.314, 6.324, 11.1], [5.449, 0.636, 6.689], [6.545, 5.991, 6.628], [4.141, 4.664, 11.763], [3.738, 6.014, 6.352], [5.057, 3.62, 8.103], [6.809, 4.01, 10.109], [7.717, 6.801, 5.873], [5.443, 2.107, 6.01], [2.614, 6.814, 5.519], [1.752, 9.341, 5.985], [2.237, 7.138, 10.154], [5.653, 4.68, 9.166], [9.348, 0.839, 7.328], [1.266, 7.563, 7.712], [7.364, 0.134, 18.917], [9.539, 5.99, 7.317], [3.376, 6.123, 7.937], [1.983, 8.104, 12.656], [8.042, 4.944, 10.628], [9.103, 8.836, 6.458], [2.268, 9.539, 19.683], [0.242, 1.752, 9.46], [10.342, 3.314, 7.357], [9.473, 1.629, 11.808], [6.297, 3.628, 13.613], [9.23, 7.217, 6.272], [3.198, 1.624, 11.736], [7.075, 7.629, 12.08], [5.614, 8.036, 12.639], [9.133, 4.728, 9.428], [0.35, 2.05, 11.062], [4.172, 0.146, 9.314], [1.886, 6.824, 11.706], [6.963, 2.382, 12.739], [8.805, 4.506, 11.992], [3.064, 5.78, 12.284], [10.391, 4.692, 12.338], [7.96, 9.428, 8.552], [0.63, 3.604, 11.38], [7.322, 0.753, 10.605], [6.523, 4.466, 6.061], [3.907, 4.44, 5.924], [3.986, 0.092, 6.17], [6.976, 9.771, 9.946], [1.427, 7.761, 6.095], [8.323, 10.082, 7.126], [4.497, 5.084, 10.234], [5.492, 4.699, 12.692], [5.176, 6.732, 6.162], [1.083, 5.178, 8.748], [6.45, 5.825, 8.279], [5.37, 0.556, 8.309], [7.604, 1.499, 20.494], [4.57, 8.679, 17.602], [7.533, 4.187, 22.834], [4.286, 3.085, 18.726], [3.953, 6.795, 16.951], [4.362, 5.884, 18.818], [7.534, 7.968, 24.213], [0.538, 6.721, 22.632], [4.033, 4.193, 22.844], [5.784, 5.304, 23.118], [4.031, 7.971, 24.219], [3.638, 8.69, 19.997], [5.784, 0.06, 23.126], [0.533, 4.192, 22.844], [9.283, 1.422, 24.606], [5.741, 5.476, 20.961], [2.282, 1.427, 24.613], [4.033, 2.723, 24.237], [5.783, 1.424, 24.604], [0.312, 6.825, 20.514], [7.557, 6.903, 20.418], [0.277, 5.644, 18.855], [2.283, 9.119, 24.65], [2.283, 3.872, 24.657], [6.095, 4.107, 17.082], [2.348, 7.229, 15.943], [9.28, 3.867, 24.655], [0.536, 9.446, 22.834], [4.026, 1.474, 22.65], [5.792, 0.273, 20.992], [2.282, 6.677, 24.597], [2.327, 2.71, 20.646], [7.532, 1.469, 22.648], [7.55, 5.496, 18.969], [5.176, 2.904, 14.568], [9.219, 2.891, 20.836], [9.374, 0.386, 20.909], [5.926, 4.211, 19.238], [9.157, 7.981, 20.206], [4.021, 6.722, 22.633], [0.412, 1.753, 20.587], [0.535, 7.969, 24.218], [5.785, 9.115, 24.645], [2.283, 0.065, 23.131], [7.533, 9.442, 22.827], [2.305, 5.839, 20.874], [1.16, 8.444, 19.977], [4.031, 9.446, 22.834], [4.145, 1.728, 20.466], [0.533, 2.722, 24.238], [5.648, 9.431, 19.218], [9.284, 6.672, 24.586], [9.252, 4.22, 19.224], [9.283, 5.303, 23.118], [2.283, 5.309, 23.122], [4.142, 6.832, 20.599], [5.259, 1.152, 16.494], [5.786, 3.869, 24.656], [7.177, 8.027, 18.385], [5.878, 2.798, 20.707], [5.781, 6.675, 24.584], [0.535, 1.474, 22.651], [7.533, 2.72, 24.234], [0.268, 2.823, 18.859], [9.209, 5.5, 20.983], [9.282, 9.112, 24.643], [2.744, 1.872, 16.608], [3.548, 0.051, 16.948], [9.285, 0.059, 23.127], [9.086, 4.423, 17.001], [7.531, 6.716, 22.63], [4.318, 3.033, 16.439], [2.216, 4.198, 18.892], [2.176, 0.217, 20.846], [4.31, 0.476, 18.924], [5.287, 6.656, 15.592], [1.982, 10.073, 18.2], [7.387, 4.277, 14.642], [9.254, 8.972, 14.312], [4.06, 0.76, 12.738], [7.757, 2.917, 16.452], [0.199, 4.596, 13.905], [8.78, 9.305, 17.98], [3.775, 7.858, 13.918], [7.481, 6.364, 16.126], [0.671, 5.59, 15.826], [7.952, 9.481, 15.927], [8.012, 7.506, 13.449], [5.65, 0.357, 14.23], [7.862, 0.078, 13.221], [0.422, 6.143, 11.798], [5.891, 8.02, 20.66]]}, "structure_after_r2SCAN": {"cell_angstrom": [10.5, 10.5, 30.0], "elements": "O O Si Si Si Si O Si O O O Si O O O O O O O O Si Si Si Si O O O O O O O Si O O O O O O Si O Si O O O Si Si Si Si O O Si Si Si O O O Si O O O O O O Si Si Si O O O O O O Hf O O O Hf O Hf O O Hf Hf O Hf O O O O Hf O Hf Hf O O O O O O O O O O O O O O O O Hf O O Hf Hf O Hf O O O O Hf Hf Hf O Hf Hf Hf Hf O O O O O O Hf O O O O Hf Hf O O Hf La O O O O O Bi O Bi O Bi Bi La La O O La O O O", "tags": "01000011111001110101001001000010001001101101101111101111101100010011000011211122222122212221112211222121211111121222211212121221121122211211212111111111111111111111", "positions_angstrom": [[1.488, 1.186, 7.143], [3.628, 1.365, 10.14], [5.208, 3.607, 6.487], [2.001, 6.512, 8.708], [0.108, 1.765, 7.837], [2.524, 10.424, 6.917], [3.885, 9.218, 14.92], [8.006, 1.056, 11.997], [3.438, 3.083, 11.951], [1.553, 1.192, 11.692], [9.586, 6.924, 15.965], [10.142, 4.735, 8.137], [2.964, 9.984, 8.436], [7.586, 8.659, 10.974], [5.286, 9.585, 10.054], [3.188, 4.152, 16.569], [0.076, 7.246, 5.343], [7.813, 2.068, 18.602], [6.92, 10.474, 6.355], [7.246, 6.225, 11.064], [5.449, 0.636, 6.689], [6.545, 5.991, 6.628], [4.136, 4.501, 11.74], [3.738, 6.014, 6.352], [5.057, 3.62, 8.103], [6.807, 3.942, 10.064], [7.717, 6.801, 5.873], [5.443, 2.107, 6.01], [2.614, 6.814, 5.519], [1.752, 9.341, 5.985], [2.225, 7.112, 10.171], [5.653, 4.68, 9.166], [9.348, 0.839, 7.328], [1.266, 7.563, 7.712], [7.574, -0.656, 18.709], [9.539, 5.99, 7.317], [3.376, 6.123, 7.937], [2.111, 7.919, 12.724], [8.028, 4.87, 10.604], [9.103, 8.836, 6.458], [2.442, 8.648, 19.406], [0.224, 1.73, 9.446], [10.342, 3.314, 7.357], [9.486, 1.625, 11.799], [6.255, 3.317, 13.518], [9.23, 7.217, 6.272], [3.145, 1.516, 11.688], [7.101, 7.534, 12.034], [5.689, 8.031, 12.679], [9.132, 4.702, 9.421], [0.343, 2.027, 11.031], [4.172, 0.146, 9.314], [1.887, 6.71, 11.702], [6.893, 2.124, 12.582], [8.789, 4.442, 11.971], [3.006, 5.581, 12.214], [10.373, 4.63, 12.312], [7.96, 9.428, 8.552], [0.643, 3.576, 11.342], [7.399, 0.641, 10.554], [6.523, 4.466, 6.061], [3.907, 4.44, 5.924], [3.986, 0.092, 6.17], [6.972, 9.7, 9.906], [1.427, 7.761, 6.095], [8.323, 10.082, 7.126], [4.49, 5.01, 10.243], [5.49, 4.497, 12.675], [5.176, 6.732, 6.162], [1.083, 5.178, 8.748], [6.45, 5.825, 8.279], [5.37, 0.556, 8.309], [7.818, 0.639, 20.264], [4.833, 8.04, 17.327], [7.745, 3.262, 22.601], [4.492, 2.339, 18.612], [4.12, 6.139, 16.857], [4.657, 5.125, 18.604], [7.746, 7.043, 23.98], [0.75, 5.796, 22.399], [4.245, 3.268, 22.611], [5.996, 4.379, 22.884], [4.244, 7.046, 23.986], [3.84, 7.832, 19.696], [5.996, -0.865, 22.893], [0.746, 3.267, 22.61], [9.495, 0.497, 24.373], [5.959, 4.628, 20.759], [2.494, 0.502, 24.38], [4.245, 1.798, 24.004], [5.996, 0.499, 24.37], [0.539, 5.942, 20.288], [7.796, 6.088, 20.23], [0.466, 4.798, 18.59], [2.496, 8.194, 24.417], [2.495, 2.947, 24.424], [6.247, 3.359, 16.926], [2.524, 6.715, 15.86], [9.492, 2.942, 24.422], [0.748, 8.521, 22.6], [4.238, 0.549, 22.417], [5.996, -0.597, 20.784], [2.494, 5.752, 24.364], [2.517, 1.756, 20.444], [7.744, 0.544, 22.415], [7.77, 4.705, 18.749], [5.094, 2.546, 14.362], [9.43, 1.992, 20.6], [9.578, -0.516, 20.696], [6.152, 3.388, 19.063], [9.414, 7.121, 20.182], [4.233, 5.797, 22.4], [0.617, 0.824, 20.35], [0.747, 7.044, 23.985], [5.998, 8.19, 24.412], [2.496, -0.86, 22.898], [7.746, 8.517, 22.594], [2.526, 4.964, 20.639], [1.381, 7.46, 19.453], [4.244, 8.522, 22.601], [4.402, 0.91, 20.272], [0.745, 1.797, 24.005], [5.919, 8.635, 18.986], [9.497, 5.747, 24.352], [9.456, 3.342, 18.984], [9.495, 4.378, 22.884], [2.495, 4.384, 22.889], [4.37, 6.004, 20.379], [5.408, 0.627, 16.184], [5.998, 2.944, 24.423], [7.468, 7.276, 18.174], [6.132, 1.951, 20.528], [5.994, 5.75, 24.351], [0.747, 0.549, 22.418], [7.745, 1.795, 24.001], [0.456, 1.943, 18.64], [9.446, 4.586, 20.741], [9.494, 8.188, 24.41], [2.903, 1.287, 16.618], [3.764, -0.535, 16.794], [9.497, -0.866, 22.894], [9.256, 3.631, 16.798], [7.744, 5.791, 22.397], [4.436, 2.474, 16.253], [2.381, 3.292, 18.684], [2.306, -0.775, 20.646], [4.608, -0.272, 18.704], [5.452, 5.911, 15.544], [2.201, 9.391, 18.005], [7.423, 3.758, 14.554], [9.374, 8.753, 14.192], [3.93, 0.526, 12.619], [7.878, 2.149, 16.19], [0.179, 4.466, 13.871], [9.127, 8.556, 17.682], [3.853, 7.365, 13.896], [7.606, 5.591, 16.221], [0.771, 5.2, 15.876], [8.326, 9.391, 15.876], [8.098, 7.361, 13.335], [5.624, -0.069, 13.859], [8.038, -0.089, 13.163], [0.391, 6.102, 11.807], [6.108, 7.181, 20.423]]}, "run_times": ["melt and quench of 2 cells with the learned potential PET-MAD, 64 runs (164 atoms): 2,328 to 7,603 s each on 4 vCPUs (AMD EPYC, Intel Xeon).", "r²SCAN relaxation, 128 runs (164 atoms): 131 to 1,027 s each on 16 vCPUs (AMD EPYC, Intel Xeon).", "HSE06 single point, 4 runs (164 atoms): 417 to 1,067 s each on 16 vCPUs (AMD EPYC, Intel Xeon)."]}